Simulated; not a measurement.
{"formula": "RbAgZrCl6", "space_group": "P-31c", "property": "Bader charges", "method": {"name": "r²SCAN+rVV10, with Bader's analysis of the density", "program": "our DFT code", "known_error": "In our tests on over 100 crystals, our DFT code's and VASP's mean charges of an element differed by 0.01 e in the median, and by about 0.3 e at most, in perchlorates, where our DFT code's match a calculation with all the electrons."}, "notes": ["A Bader charge is not an oxidation state: in a salt it's usually smaller, and in an alloy it also counts how the atoms share the space.", "Our own script averages the atoms' charges, and gives any maximum of the density on a bond between two like atoms of a non-metal or metalloid to those atoms.", "The remaining notes are on the crystal's structure and ground state.", "r²SCAN+rVV10 puts Cu's and Ag's filled d levels too high, so such a compound's gap is typically 1 to 2 eV too narrow, and can close."], "structure": {"cell": {"a": 6.884, "c": 13.499}, "sites": [["Rb", "2b", 0, 0, 0], ["Ag", "2c", "1/3", "2/3", 0.25], ["Zr", "2d", "2/3", "1/3", 0.25], ["Cl", "12i", 0.0286, 0.3892, 0.6424]], "relaxed_in": "r²SCAN+rVV10", "starting_structure": "a calculated one from the Alexandria database"}, "values": {"mean_charges_e": {"Rb": 0.89, "Ag": 0.64, "Zr": 2.47, "Cl": -0.67}, "mean_basin_volumes_Å3": {"Rb": 28.9, "Ag": 19.8, "Zr": 11.7, "Cl": 33.7}}, "ground_state": {"method": "r²SCAN+rVV10", "program": "our DFT code", "energy_above_hull_meV_per_atom": 46, "magnetic_order": "none"}, "notes_on_the_results": {"notes": ["The basins leave out 5% of the cell, where the density is under 0.001 electrons per bohr³."]}, "run_times": {"this_property": ["Our DFT code, r²SCAN+rVV10 single point with Bader charges (18 atoms, 75 k-points): 45 s on 4 vCPUs (Intel Xeon)."]}}